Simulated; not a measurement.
{"fragment": "HCHO", "formula": "CH2O", "covered_by": "(EtCp)*, 3 in the cell, or 1.9 a nm²", "abbreviations": {"EtCp": "ethylcyclopentadienyl, C7H9"}, "face": "Ru(0001)", "about": "Part of a network of reactions for the thermal atomic layer deposition of Ru on itself. The slab was cut from the crystal at rev-vdW-DF2's lattice (a = 2.711, c = 4.276 Å), and is 6.4 Å thick, with its lowest 50% of atoms held. In rev-vdW-DF2's tests of this slab with Cl, CO and an adatom, a finer k-mesh than the energies' moved an energy of adsorption by up to 0.01 eV (0.5%), a wider cell (where the site was the same) by 0.01 eV (0.6%), and more held layers by 0.07 eV (3.3%), where the percentages are of those energies' mean size.", "method": "Plane-wave PAW DFT in our DFT code. rev-vdW-DF2 made the structures and vibrations, from starts that learned potentials proposed, and r²SCAN+rVV10, optB88-vdW and RPBE are single points on those structures. optB88-vdW is close kin to rev-vdW-DF2, so their agreement shows little. RPBE has no dispersion, so it binds large fragments too weakly, to the slab and to each other. A star marks what is adsorbed. Energies are electronic, with no zero-point energy unless they say so. PET-MAD ran with D3 dispersion. The slab is Ru100, with its lowest 50 atoms held, in a cell of 1.59 nm² by 25 Å, with a dipole correction. Its k-mesh is 2×2 shifted for structures and 3×3 shifted for energies, which are extrapolated from a Gaussian smearing of 0.2 eV. Each energy had a search for lower electronic states. rev-vdW-DF2's also tested for a magnet, and the other methods have spin only where it found one. In a bond or a structure the slab's atoms are marked (s) and the layer's (l), and z is from the slab's highest atom under the layer alone. Atoms count as bonded within 1.22 times the sum of their covalent radii plus 0.1 Å, and hollows of different stacking aren't told apart. Wavenumbers are with the slab held still, so by the reduced mass the stretch of a bond to one of its atoms is too low, by up to about half where that atom is much the lighter. The layer is held still too, so the stretch of a heavy atom's bond to one of its light atoms can be several times too low. The layer's copies are spectators, and whatever the equation names is added to them. Every structure has that same count, which stay whole on the slab but are arranged anew, and its energy is taken against the layer alone, as its own search arranged it, which needn't be the lowest way. What is added can squeeze the spectators into the rest of a small cell, which can cost more than on a wide face at this coverage. Only a metal atom that is added, bare or in a complex, may bond to spectators, and not if one of its ligands is their like. Any other bond to one counts as another species, and so as another step. Whether such a layer would form, or last at a process's temperature, isn't tested here.", "the_layer_alone_in_rev-vdW-DF2": {"copies_by_their_bonds": {"C to 1 Ru (×4); C to 2 Ru": 2, "C to 1 Ru (×5)": 1}}, "known_errors": ["Against 9 binding energies of H, O and small molecules on Ru, Rh and Ir, derived from measurements, the mean absolute error was 0.33 eV (29% of the mean size) in rev-vdW-DF2, 0.49 (43%) in r²SCAN+rVV10, 0.33 (29%) in optB88-vdW and 0.29 (25%) in RPBE. In rev-vdW-DF2, all of them were too strong. RPBE's error is mostly that of NH₃ and two alkanes, which it binds too weakly or not at all. In rev-vdW-DF2, 7 differences between them of over 0.2 eV (0.61 on average) were 25% off, and 100% had the right sign. So rev-vdW-DF2 missed our pass mark (0.2 eV and 25%, with differences under 50% off and 85% right in sign). Trends between faces are barely tested. No measured case had a halogen, a precursor or a large ligand, or was on Mo or a compound.", "That check is of clean faces. Among spectators only two values were checked, water's binding among O on Ru and CO's barrier to burning among O on Rh (with 0.44 of a layer, against the measured 0.5), and the mean absolute error was 0.18 eV (20% of the mean size) in rev-vdW-DF2, 0.33 (37%) in r²SCAN+rVV10, 0.18 (21%) in optB88-vdW and 0.27 (30%) in RPBE. These are too few for a pass.", "A lower arrangement may exist. A fragment that is no step's reactant has seldom had such a start.", "Of 161 random states and tops on covered faces, a search twice as long from another seed found one lower by over 0.1 eV for 29 (18%), by 1.12 eV at most, and only a higher one for 25. It found one for 1 of the 2 that had none.", "In 14 random cases with no spin in the narrower cells, VASP's r²SCAN+rVV10 gave the saddles' heights over their two ends within 0.008 eV of this program's on average (1.0% of their mean size), and 0.04 eV at worst."], "search": "The learned potential PET-MAD relaxed 73 starts, and then 32 changes to the lowest. Another learned potential relaxed the lowest again. DFT relaxed 5 of the proposed structures. The given state is from one that was taken from the path of a step.", "reaction": "HCHO(g) → HCHO*", "its_energy_eV": {"covered": {"rev-vdW-DF2": -1.4, "r²SCAN+rVV10": -1.64, "optB88-vdW": -1.35, "RPBE": -0.25, "range": "1.39 eV, 120% of their mean size (0.29 eV without RPBE)", "signs": "agree"}, "clean": {"rev-vdW-DF2": -1.39, "r²SCAN+rVV10": -1.61, "optB88-vdW": -1.36, "RPBE": -0.59}}, "rise_from_the_clean_face_eV": {"rev-vdW-DF2": 0.0, "r²SCAN+rVV10": -0.03, "optB88-vdW": 0.01, "RPBE": 0.34, "range": "0.37 eV, of values near zero (0.04 eV without RPBE)", "signs": "too near zero to tell"}, "in_rev-vdW-DF2": {"bonded": "C to 2 Ru; H to 1 Ru; O to 1 Ru", "bonded_on_the_clean_face": "C to 1 Ru; O to 2 Ru", "bonds_to_the_slab_Å": {"C1–Ru(s)": [2.18, 2.32], "H2–Ru(s)": [1.87], "O4–Ru(s)": [2.06]}, "own_bonds_Å": {"C1–H2": 1.21, "C1–H3": 1.11, "C1–O4": 1.36}, "bader_charge_e": -0.68, "bader_charges_e": {"C1": 0.34, "H2": -0.04, "H3": 0.03, "O4": -1.01}, "work_function_eV": {"the_layer_alone": 3.76, "with_it": 3.72}, "wavenumbers_cm-1": "160 178 284 378 445 574 995 1013 1183 1457 1912 2850", "to_the_nearest_spectators_Å": ["O4–H(l) 2.29", "H3–H(l) 2.30", "O4–H(l) 2.43"], "structure_Å": "C1 0.00 0.00 1.66; H2 0.86 -0.85 1.74; H3 0.32 0.68 2.48; O4 -1.24 -0.53 1.85; Ru(s) -0.21 1.26 -0.09; Ru(s) 1.12 -1.01 -0.10; Ru(s) -1.61 -1.04 -0.11; H(l) -0.81 -2.71 2.44; H(l) 1.20 2.81 2.53; H(l) -3.42 0.46 2.26"}, "notes": ["Some of the clean face's values are from a cell of another width."], "run_times": ["a search for a fragment's layers with the learned potential PET-MAD (244 atoms): 4,527 s on 16 vCPUs (AMD EPYC).", "anneals by molecular dynamics, and relaxations with a learned potential, and not DFT (148 atoms): 138 s on one shared H100.", "relaxations with a learned potential, and not DFT, 2 runs (148 to 152 atoms): 2 to 3 s each on one shared H100.", "rev-vdW-DF2 relaxation of a slab in our DFT code, 9 runs (148 to 152 atoms): 155 to 1,282 s each on 16 vCPUs (AMD EPYC, Intel Xeon).", "rev-vdW-DF2 single point on a slab in our DFT code, with a search for lower electronic states, 5 runs (148 to 152 atoms): 71 to 1,047 s each on 16 vCPUs (AMD EPYC).", "a search for a fragment's poses with the learned potential PET-MAD (104 atoms): 192 s on 16 vCPUs (AMD EPYC).", "a search for a fragment's poses among spectators with the learned potential PET-MAD (152 atoms): 445 s on 16 vCPUs (Intel Xeon).", "r²SCAN+rVV10 single point on a slab in our DFT code, with a search for lower electronic states, 2 runs (148 to 152 atoms): 371 to 576 s each on 16 vCPUs (AMD EPYC, Intel Xeon).", "optB88-vdW single point on a slab in our DFT code, with a search for lower electronic states, 2 runs (148 to 152 atoms): 152 to 160 s each on 16 vCPUs (AMD EPYC).", "RPBE single point on a slab in our DFT code, with a search for lower electronic states, 2 runs (148 to 152 atoms): 97 to 125 s each on 16 vCPUs (AMD EPYC).", "rev-vdW-DF2 force constants of an adsorbate by finite differences in our DFT code (152 atoms): 1,149 s on 16 vCPUs (AMD EPYC)."]}